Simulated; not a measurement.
{"fragment": "HCl", "formula": "HCl", "face": "Ti₅Si₃(0001)", "about": "Part of a network of reactions for the thermal atomic layer deposition of Ti5Si3 on itself. The slab was cut from the crystal at rev-vdW-DF2's lattice (a = 7.444, c = 5.105 Å), and is 7.7 Å thick, with its lowest 53% of atoms held and Si and Ti outermost. In rev-vdW-DF2 it had the lowest surface energy of 13 endings of 3 low-index faces that aren't polar, each in its smallest cell, at chemical potentials midway between those of the film's equilibria with its two neighbouring solids. It's a magnet in rev-vdW-DF2, with up to 0.3 μB on an atom, and the learned potentials that proposed its structures take no spin. In rev-vdW-DF2's tests of this slab with Cl, CO and an adatom, a finer k-mesh than the energies' moved an energy of adsorption by up to 0.005 eV (0.2%), and more held layers by 0.08 eV (3.8%), where the percentages are of those energies' mean size. The moments lie in the slab's held underside, and the calculated crystal has none. They vary by a few μB a cell with the method and the k-mesh, at little cost in energy. r²SCAN+rVV10 would make the clean slab a stronger magnet, and 10 meV an atom lower than without spin, but that state isn't used.", "method": "Plane-wave PAW DFT. rev-vdW-DF2 made the structures and vibrations, from starts that learned potentials proposed, and r²SCAN+rVV10, optB88-vdW and RPBE are single points on those structures. optB88-vdW is close kin to rev-vdW-DF2, so their agreement shows little, and RPBE has no dispersion, so it binds large fragments too weakly. A star marks what is adsorbed. Each fragment is alone in its cell on a clean face, where a film that grows is crowded and rough. Energies are electronic, with no zero-point energy unless they say so. The slab is Ti54Si36, with its lowest 48 atoms held, in a cell of 1.44 nm² by 25 Å, with a dipole correction. Its k-mesh is 2×2 shifted for structures and 3×3 shifted for energies, which are extrapolated from a Gaussian smearing of 0.2 eV. Each energy had a search for lower electronic states. rev-vdW-DF2's also tested for a magnet, and the other methods have spin only where it found one. Free molecules and solids were relaxed in rev-vdW-DF2 too, in cells and meshes of their own, and each method has one cutoff for them and the slab. Atoms count as bonded within 1.22 times the sum of their covalent radii plus 0.1 Å, and hollows of different stacking aren't told apart. Wavenumbers are with the slab held still, so by the reduced mass the stretch of a bond to one of its atoms is too low, by up to about half where that atom is much the lighter.", "search": "The learned potential PET-MAD relaxed 32 starts, which were made by docking it at random sites. It then tried 16 changes to the lowest. Another learned potential relaxed 48 more starts. DFT relaxed 5 of the proposed structures.", "known_errors": ["Against 9 binding energies of H, O and small molecules on Ru, Rh and Ir, derived from measurements, the mean absolute error was 0.33 eV (29% of the mean size) in rev-vdW-DF2, 0.49 (43%) in r²SCAN+rVV10, 0.33 (29%) in optB88-vdW and 0.29 (25%) in RPBE. In rev-vdW-DF2, all of them were too strong. RPBE's error is mostly that of NH₃ and two alkanes, which it binds too weakly or not at all. In rev-vdW-DF2, 7 differences between them of over 0.2 eV (0.61 on average) were 25% off, and 100% had the right sign. So rev-vdW-DF2 missed our pass mark (0.2 eV and 25%, with differences under 50% off and 85% right in sign). Trends between faces are barely tested. No measured case had a halogen, a precursor or a large ligand, or was on Mo or a compound.", "A random 75 early fragments were searched again, about three times as hard and from another seed. In rev-vdW-DF2 that found a state over 0.1 eV lower (3% of a mean formation energy) in 6 of them, by at most 0.8 eV. The larger ones among them had had about 50 to 65 starts on PET-MAD, where later ones have 112."], "first_starts_that_became_something_else_on_PET-MAD": {"Cl* + H*": 21}, "adsorption_energy_eV": {"reaction": "HCl(g) → HCl*", "rev-vdW-DF2": -0.48, "r²SCAN+rVV10": -0.53, "optB88-vdW": -0.49, "RPBE": -0.08, "range": "0.45 eV, 114% of their mean size (0.05 eV without RPBE)", "signs": "agree"}, "desorption": {"about": "Whole, by detailed balance with an ideal gas, assuming that every collision sticks with no barrier, on 15 sites a nm². It may react sooner. The adsorbate's atoms vibrate harmonically on a rigid slab, with imaginary modes and those under 50 cm⁻¹ raised to that, which understates the entropy of what is loosely bound.", "°C": [200, 300, 400], "rev-vdW-DF2_zero_point_change_on_adsorbing_eV": 0.04, "free_energy_of_adsorption_at_10_Pa_eV": {"rev-vdW-DF2": [0.53, 0.72, 0.92], "r²SCAN+rVV10": [0.48, 0.68, 0.88], "optB88-vdW": [0.51, 0.71, 0.91], "RPBE": [0.92, 1.12, 1.32]}, "log10_rate_constant_per_s": {"rev-vdW-DF2": [9.7, 10.5, 11.0], "r²SCAN+rVV10": [9.2, 10.1, 10.6], "optB88-vdW": [9.6, 10.4, 10.9], "RPBE": [13.9, 13.9, 13.9], "range": [4.7, 3.8, 3.3], "range_without_RPBE": [0.5, 0.4, 0.4]}}, "in_rev-vdW-DF2": {"bonded": "Cl to 1 Ti", "bonds_to_the_slab_Å": {"Cl1–Ti(s)": [2.64]}, "own_bonds_Å": {"Cl1–H2": 1.3}, "bader_charge_e": -0.03, "bader_charges_e": {"Cl1": -0.32, "H2": 0.29}, "work_function_eV": {"clean": 4.54, "with_it": 4.22}, "d_band_centre_of_the_bonded_atoms_when_clean_eV": 0.95, "moment_of_the_cell_μB": {"clean": 2.07, "with_it": 1.52}, "largest_move_of_a_slab_atom_Å": 0.12, "wavenumbers_cm-1": "48 59 133 178 384 2685", "poses_and_their_eV_above_it_on_the_structures_mesh": [["Cl to 1 Ti", 0.0], ["Cl to 3 Ti", 0.23]], "structure_Å": "Cl1 0.00 0.00 2.55; H2 1.01 -0.79 2.81; Ti(s) -0.02 -0.13 -0.08"}, "doubts": ["Some of these results are doubtful; see the notes after them."], "notes_on_the_results": {"doubts": ["It has no spin in r²SCAN+rVV10, which would make the slab a stronger magnet. Its energy includes rev-vdW-DF2's change with spin less the clean slab's, of -0.01 eV.", "It had the program's warning on its electronic state: unconfirmed state."]}, "run_times": ["a search for a fragment's poses with the learned potential PET-MAD (92 atoms): 271 s on 16 vCPUs (AMD EPYC).", "relaxations with a learned potential, and not DFT (92 atoms): 8 s on one shared H100.", "rev-vdW-DF2 relaxation of a slab, 6 runs (90 to 92 atoms): 360 to 1,333 s each on 16 vCPUs (AMD EPYC, Intel Xeon).", "rev-vdW-DF2 single point on a slab, with a search for lower electronic states, 5 runs (90 to 92 atoms): 38 to 9,352 s each on 16 vCPUs (AMD EPYC, Intel Xeon).", "r²SCAN+rVV10 single point on a slab, with a search for lower electronic states, 2 runs (90 to 92 atoms): 322 to 334 s each on 16 vCPUs (AMD EPYC, Intel Xeon).", "optB88-vdW single point on a slab, with a search for lower electronic states, 2 runs (90 to 92 atoms): 889 to 2,846 s each on 16 vCPUs (AMD EPYC, Intel Xeon).", "RPBE single point on a slab, with a search for lower electronic states, 2 runs (90 to 92 atoms): 1,175 to 2,086 s each on 16 vCPUs (AMD EPYC, Intel Xeon).", "rev-vdW-DF2 force constants of an adsorbate by finite differences in the DFT code (92 atoms): 1,150 s on 16 vCPUs (Intel Xeon)."]}